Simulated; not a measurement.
{"formula": "Ti4AuSiN2", "space_group": "P-6m2", "property": "relaxed structure and formation energy", "method": {"name": "r²SCAN", "program": "dft", "known_error": "On compounds other than oxides and halides in our tests, it missed measured formation enthalpies by 0.06 eV per atom and volumes by 1.6% on average. Its competing phases and elements may have used any of our builds. Put on one zero, their energies agreed within 0.13 meV per atom in nine of ten, but about one magnetic run in fifty ended in another state."}, "notes": ["A learned potential took the relaxation's first steps, and DFT finished it. No distortion of lower symmetry was looked for, except any that an order of spins or orbitals brings, so the crystal may be unstable against one.", "The values with spin–orbit coupling rest on a further run, with no atom moved. All the others leave it out.", "The hull is built from a list of measured and predicted phases of these elements, in the same method. Most of those were relaxed by a learned potential and then loosely by DFT, which in a few left the potential's cell as it was.", "In our tests the cohesive energies of 22 transition metals missed by 0.4 eV per atom on average, and a compound carries its elements' errors in proportion.", "The states at the Fermi level are averaged over about 0.1 eV.", "A label such as Ti1 counts that element's sites, in the structure's order.", "Our list of phases has no other structure of this formula, so none was compared."], "structure": {"cell": {"a": 3.006, "c": 13.088}, "sites": [["Ti", "2g", 0, 0, 0.3473], ["Ti", "2h", "1/3", "2/3", 0.1711], ["Au", "1a", 0, 0, 0], ["Si", "1d", "1/3", "2/3", 0.5], ["N", "2i", "2/3", "1/3", 0.2564]], "relaxed_in": "r²SCAN", "before_relaxation": {"source": "a calculated one from the Open Quantum Materials Database", "space_group": "P-6m2", "cell": {"a": 3.007, "c": 13.18}, "sites": [["Ti", "2g", 0, 0, 0.3479], ["Ti", "2h", "1/3", "2/3", 0.1714], ["Au", "1a", 0, 0, 0], ["Si", "1d", "1/3", "2/3", 0.5], ["N", "2i", "2/3", "1/3", 0.2572]]}}, "values": {"formation_energy_eV_per_atom": -1.266, "energy_above_hull_meV_per_atom": 67, "cohesive_energy_eV_per_atom": 5.82, "band_gap_eV": 0.0, "states_at_fermi_level_per_eV_per_atom": 0.39, "unenhanced_sommerfeld_coefficient_mJ_per_K2_per_mol_of_atoms": 0.93, "density_g_per_cm3": 7.21, "volume_Å3_per_atom": 12.8, "magnetic_order": "none", "formation_energy_with_spin_orbit_eV_per_atom": -1.274, "band_gap_with_spin_orbit_eV": 0.0, "states_at_fermi_level_with_spin_orbit_per_eV_per_atom": 0.39, "dimensions_of_bonding": 3, "is_polar": false, "nearest_neighbours_Å": {"Ti–N": 2.06, "Ti–Si": 2.65, "Ti–Au": 2.83}, "neighbours": {"Ti1": "3 N at 2.10 Å, 3 Si at 2.65 Å and 9 Ti (3 at 2.89 and 6 at 3.01 Å)", "Ti2": "3 N at 2.06 Å, 3 Au at 2.83 Å and 9 Ti (3 at 2.89 and 6 at 3.01 Å)", "Au": "6 Ti at 2.83 Å and 6 Au at 3.01 Å [anticuboctahedron]", "Si": "6 Ti at 2.65 Å", "N": "6 Ti (3 at 2.06 and 3 at 2.10 Å) [NTi₆ octahedron]"}, "shortest_distances_of_other_pairs_Å": {"Si–Si": 3.01}, "lowest_mixture_of_other_formulas": [{"formula": "Ti5Si3N", "space_group": "P6_3/mcm", "share_of_atoms": 0.375, "formation_energy_eV_per_atom": -1.096, "structure_is_by_analogy": true}, {"formula": "Ti6N5", "space_group": "C2/m", "share_of_atoms": 0.229, "formation_energy_eV_per_atom": -1.854, "structure_is_from": "Alexandria"}, {"formula": "TiN", "space_group": "Fm-3m", "share_of_atoms": 0.208, "formation_energy_eV_per_atom": -1.943, "structure_is_from": "the Materials Project"}, {"formula": "TiAu2", "space_group": "Cmcm", "share_of_atoms": 0.188, "formation_energy_eV_per_atom": -0.489, "structure_is_from": "our own calculations"}], "energy_above_that_mixture_meV_per_atom": 67}, "notes_on_the_results": {"notes": ["Through its 3 N, each Ti shares edges with 3 Ti, and corners with 9 Ti (Ti–N–Ti 91 to 178°). That count leaves out Au and Si.", "The formation energy is relative to ω-Ti (lower in r²SCAN than its usual form), fcc Au, diamond Si and N₂ molecules.", "No lower state came from starting with parallel spins."]}, "run_times": {"relaxation_and_ground_state": ["The learned potential PET-MAD, first guess at the structure, which DFT may not use (8 atoms): 12 s on 4 vCPUs (AMD EPYC).", "r²SCAN single point, 5 runs (8 atoms): from 6 s (432 k-points, light settings) to 14 s (1,024 k-points) on 4 vCPUs (AMD EPYC), summing to 55 s.", "r²SCAN relaxation (8 atoms, 432 k-points, 5 steps): 15 s on 4 vCPUs (AMD EPYC).", "r²SCAN relaxation (8 atoms, 1,024 k-points, 5 steps): 13 s on 16 vCPUs (AMD EPYC).", "r²SCAN single point with band energies (8 atoms, 507 k-points, bands at 174 k-points): 14 s on 4 vCPUs (AMD EPYC).", "r²SCAN single point with density of states (8 atoms, 300 k-points, 2,400-point k-mesh for the density of states): 18 s on 4 vCPUs (AMD EPYC).", "r²SCAN+SOC single point with density of states (8 atoms, 300 k-points, 2,400-point k-mesh for the density of states): 18 s on 16 vCPUs (AMD EPYC).", "Together these used 16 vCPU-minutes."]}}